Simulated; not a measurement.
{"step": "PtO2* → PtO* + O*", "face": "Pt(111)", "about": "Part of a network of reactions for the thermal atomic layer deposition of Pt on itself. The slab was cut from the crystal at rev-vdW-DF2's lattice (a = 3.954 Å), and is 6.8 Å thick, with its lowest 50% of atoms held. In rev-vdW-DF2's tests of this slab with Cl, CO and an adatom, a finer k-mesh than the energies' moved an energy of adsorption by up to 0.02 eV (1.5%), a wider cell (where the site was the same) by 0.03 eV (1.7%), and more held layers by 0.04 eV (2.7%), where the percentages are of those energies' mean size.", "method": "Plane-wave PAW DFT in our DFT code. rev-vdW-DF2 made the structures and vibrations, from starts that learned potentials proposed, and r²SCAN+rVV10, optB88-vdW and RPBE are single points on those structures. optB88-vdW is close kin to rev-vdW-DF2, so their agreement shows little, and RPBE has no dispersion, so it binds large fragments too weakly. A star marks what is adsorbed. Each fragment is alone in its cell on a clean face, where a film that grows is crowded and rough. Energies are electronic, with no zero-point energy unless they say so. The slab is Pt76, with its lowest 38 atoms held, in a cell of 1.29 nm² by 22.5 Å, with a dipole correction. Its k-mesh is 2×2 shifted for structures and 3×3 shifted for energies, which are extrapolated from a Gaussian smearing of 0.2 eV. Each energy had a search for lower electronic states. rev-vdW-DF2's also tested for a magnet, and the other methods have spin only where it found one. Wavenumbers are with the slab held still, so by the reduced mass the stretch of a bond to one of its atoms is too low, by up to about half where that atom is much the lighter. Reactants and products are each at their lowest found, and apart, from runs that aren't among those timed here. Free molecules and solids were relaxed in rev-vdW-DF2 too, in cells and meshes of their own, and each method has one cutoff for them and the slab. Atoms count as bonded within 1.22 times the sum of their covalent radii plus 0.1 Å, and hollows of different stacking aren't told apart.", "search": "The learned potential PET-MAD began 18 scans and 40 guesses with the bonds half made, and refined the lowest, which it also tried at 24 other places. Another learned potential climbed from 32 copies of the lowest tops. DFT tried 4 of the lowest paths, and a lower one may exist. Moves between sites and conformers are taken to be faster than the step. One calculator jumped between all these structures, which is the likely cause of any warning on its trajectory's energy.", "known_errors": ["Against 15 barriers of small molecules on Ru, Rh, Ir and NiAl, derived from measurements (three are those of functionals that match molecular beams, one of them RPBE), the mean absolute error was 0.41 eV (46% of the mean size) in rev-vdW-DF2, 0.50 (55%) in r²SCAN+rVV10, 0.35 (39%) in optB88-vdW and 0.16 (18%) in RPBE. On average rev-vdW-DF2 put the 7 from the gas 0.56 eV (77%) too low, the 5 splittings on the surface 0.29 eV (31%) too low and the 3 recombinations 0.28 eV (22%) too high. In rev-vdW-DF2, 29 differences between them of over 0.2 eV (0.87 on average) were 58% off, and 86% had the right sign. So rev-vdW-DF2 missed our pass mark (0.2 eV and 25%, with differences under 50% off and 85% right in sign). RPBE met it. Trends between faces are barely tested. No measured case had a halogen, a precursor or a large ligand, or was on Mo or a silicide.", "In all 26 whole reactions that were checked against tabulated enthalpies (of metal halides, carbonyls and RuO₄), all four methods put the way from the gaseous precursor to the film too far uphill, by a mean 1.6 to 1.9 eV a molecule (47% to 57% of the mean size). Their spread doesn't show this error, and how it's shared among the steps is unknown.", "A random 162 steps were searched again on PET-MAD alone, about three times as hard and from another seed. In rev-vdW-DF2 its top was over 0.1 eV lower (about 14% of a typical barrier) in 24, and that much higher in 11. Only 10 of the lower ones were converged saddles that lead to the products, and those were at most 0.5 eV lower.", "As a test of the program alone, VASP made r²SCAN+rVV10 single points on the same structures for 1099 steps of smaller fragments without spin. Its barriers differed from our DFT code's by a mean 0.004 eV (0.6% of their mean size), and by at most 0.03."], "outcome": "The top is a saddle that was converged on DFT's forces, with a negative curvature along its mode. DFT relaxations from its two sides gave the structures before and after it. Those could stop at 0.05 eV/Å, so either may be a shelf and no true minimum.", "top_above_the_reactants_eV": {"rev-vdW-DF2": 1.1, "r²SCAN+rVV10": 1.04, "optB88-vdW": 1.1, "RPBE": 1.16, "range": "0.12 eV, 11% of their mean size (0.06 eV without RPBE)"}, "top_above_the_free_molecule_eV": {"rev-vdW-DF2": -1.9, "r²SCAN+rVV10": -2.61, "optB88-vdW": -1.86, "RPBE": -0.6, "range": "2.01 eV, 115% of their mean size (0.75 eV without RPBE)", "signs": "agree"}, "reaction_energy_eV": {"rev-vdW-DF2": 0.15, "r²SCAN+rVV10": 0.12, "optB88-vdW": 0.17, "RPBE": -0.02, "range": "0.19 eV, 165% of their mean size (0.05 eV without RPBE)", "signs": "too near zero to tell"}, "rates": {"about": "By transition-state theory, at kT/h over the highest in free energy of the top and the two sides, with no tunnelling, diffusion or count of equivalent paths. Where two fragments meet, a constant is per site, and is to be multiplied by both coverages. The adsorbate's atoms vibrate harmonically on a rigid slab, with imaginary modes and those under 50 cm⁻¹ raised to that, which understates the entropy of what is loosely bound.", "°C": [200, 300, 400], "forward": {"rev-vdW-DF2_zero_point_change_to_the_top_eV": -0.03, "rev-vdW-DF2_prefactor_over_the_top_at_300_°C_per_s": "7.3e+12", "log10_rate_constant_per_s": {"rev-vdW-DF2": [1.4, 3.5, 4.9], "r²SCAN+rVV10": [2.1, 4.0, 5.4], "optB88-vdW": [1.5, 3.5, 5.0], "RPBE": [0.8, 3.0, 4.5], "range": [1.3, 1.0, 0.9], "range_without_RPBE": [0.7, 0.5, 0.5]}}, "backward": {"rev-vdW-DF2_zero_point_change_to_the_top_eV": -0.02, "rev-vdW-DF2_prefactor_over_the_top_at_300_°C_per_s": "2.6e+12", "log10_rate_constant_per_s": {"rev-vdW-DF2": [2.4, 4.2, 5.4], "r²SCAN+rVV10": [2.8, 4.5, 5.7], "optB88-vdW": [2.8, 4.5, 5.7], "RPBE": [0.1, 2.2, 3.8], "range": [2.7, 2.3, 1.9], "range_without_RPBE": [0.4, 0.3, 0.3]}}, "from_the_gas": {"about": "Of an ideal gas that is trapped at every collision, and then either leaves or takes this step, on 15 sites a nm².", "collisions_per_site_and_s_at_10_Pa": [5400.0, 4900.0, 4500.0], "log10_chance_per_collision": {"rev-vdW-DF2": [0.0, 0.0, 0.0], "r²SCAN+rVV10": [0.0, 0.0, 0.0], "optB88-vdW": [0.0, 0.0, 0.0], "RPBE": [0.0, -0.1, -0.2], "range": [0.0, 0.1, 0.2], "range_without_RPBE": [0.0, 0.0, 0.0]}}}, "in_rev-vdW-DF2": {"apart": {"PtO2*": "Pt to 2 Pt; O to 1 Pt (×2)", "PtO*": "Pt to 3 Pt", "O*": "O to 3 Pt"}, "along_the_path": {"before": {"eV_against_the_top_on_the_structures_mesh": -1.1, "parting_Pt1–O2_Å": 1.88, "bonded": "Pt to 2 Pt; O to 1 Pt (×2)"}, "top": {"eV_against_the_top_on_the_structures_mesh": 0.0, "parting_Pt1–O2_Å": 2.73, "bonded": "Pt to 3 Pt; O to 2 Pt; O to 1 Pt"}, "after": {"eV_against_the_top_on_the_structures_mesh": -0.49, "parting_Pt1–O2_Å": 3.62, "bonded": "Pt to 4 Pt; O to 3 Pt; O to 1 Pt"}}, "at_the_top": {"bonds_to_the_slab_Å": {"Pt1–Pt(s)": [2.53, 2.6, 2.77], "O2–Pt(s)": [2.0, 2.02], "O3–Pt(s)": [2.0]}, "own_bonds_Å": {"Pt1–O3": 1.9}, "bader_charge_e": -0.92, "bader_charges_e": {"Pt1": 0.41, "O2": -0.69, "O3": -0.64}, "work_function_eV": {"clean": 5.95, "with_it": 5.91}, "d_band_centre_of_the_bonded_atoms_when_clean_eV": -2.18, "largest_move_of_a_slab_atom_Å": 0.27, "wavenumbers_cm-1": "194i 70 92 133 176 363 399 465 548", "structure_Å": "Pt1 0.00 0.00 1.87; O2 -0.46 2.65 1.42; O3 1.00 -1.61 2.04; Pt(s) -1.21 -1.27 -0.05; Pt(s) -1.47 1.55 0.10; Pt(s) 1.39 0.60 -0.15; Pt(s) 0.93 3.30 0.10; Pt(s) 1.48 -2.23 0.20"}}, "notes": ["No barrier was sought between the gas and its adsorbed state."], "run_times": ["a search for a fragment's poses with the learned potential PET-MAD (79 atoms): 397 s on 16 vCPUs (AMD EPYC).", "a search for a step's saddles with the learned potential PET-MAD (79 atoms): 1,816 s on 16 vCPUs (Intel Xeon).", "rev-vdW-DF2 search for a saddle and its ends in our DFT code, with the learned potential PET-MAD choosing the steps, 2 runs (79 atoms): 932 to 1,303 s each on 16 vCPUs (AMD EPYC).", "rev-vdW-DF2 relaxation of a slab in our DFT code (76 atoms): 85 s on 16 vCPUs (Intel Xeon).", "rev-vdW-DF2 single point on a slab in our DFT code, with a search for lower electronic states, 3 runs (76 to 79 atoms): 46 to 482 s each on 16 vCPUs (AMD EPYC, Intel Xeon).", "r²SCAN+rVV10 single point on a slab in our DFT code, with a search for lower electronic states, 2 runs (76 to 79 atoms): 208 to 231 s each on 16 vCPUs (AMD EPYC, Intel Xeon).", "optB88-vdW single point on a slab in our DFT code, with a search for lower electronic states, 2 runs (76 to 79 atoms): 71 to 324 s each on 16 vCPUs (AMD EPYC, Intel Xeon).", "RPBE single point on a slab in our DFT code, with a search for lower electronic states, 2 runs (76 to 79 atoms): 78 to 101 s each on 16 vCPUs (AMD EPYC, Intel Xeon).", "searches for saddles and their ends with a learned potential, and not DFT (79 atoms): 12 s on one shared H100.", "rev-vdW-DF2 force constants of an adsorbate by finite differences in our DFT code (79 atoms): 711 s on 16 vCPUs (Intel Xeon)."]}